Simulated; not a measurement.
{"formula": "RhAsS", "space_group": "Pca2_1", "property": "Pockels effect", "method": {"name": "r²SCAN perturbation theory for χ⁽²⁾, the Raman tensors, the Born charges and the vibrations at Γ, in a clamped cell at 0 K and at low optical frequency", "program": "The DFT code, with our own scripts for combining those by Veithen, Gonze and Ghosez's formula", "known_error": "In our tests on three crystals whose gaps in r²SCAN are under 1.5 eV, CdSe's r was 0.9 times the measured one, GaAs's 1.4 times, and CuCl's had the wrong sign."}, "notes": ["r is in Voigt's notation, with x, y and z along a, b and c. Symmetry gives the entries that aren't listed, and all change sign in the inverted crystal.", "Each largest value is over all polarisations of the light and directions of the field. The field's sense, which isn't given, is the one that makes r positive, and its parts' signs follow that.", "A field E changes the refractive index n by −n³rE/2.", "The remaining notes are on the crystal's structure and ground state.", "The gap in r²SCAN is typically 20 to 30% too narrow, by our tests."], "values": {"largest_r_pm_per_V": 0.36, "largest_n3r_pm_per_V": 24.1, "largest_n3r_over_the_permittivity_along_the_field_pm_per_V": 1.23, "of_the_largest_r": {"light_polarised": "at θ = 37° from z and φ = 90° from x", "field": "at θ = 39° from z and φ = 90° from x", "electrons_part_pm_per_V": 0.19, "ions_part_pm_per_V": 0.17, "clamped_permittivity_along_the_field": 19.7, "vibrations_that_give_most": [{"frequency_cm-1": 213, "part_pm_per_V": 0.13, "kinetic_energy": "89% on Rh"}, {"frequency_cm-1": 146, "part_pm_per_V": -0.11, "kinetic_energy": "52% on Rh and 39% on As"}, {"frequency_cm-1": 254, "part_pm_per_V": 0.09, "kinetic_energy": "61% on As, 22% on Rh and 17% on S"}]}, "r_pm_per_V": {"r33": 0.32, "r42": 0.24, "r23": 0.22, "r13": -0.04, "r51": -0.03}, "electrons_parts_pm_per_V": {"r33": 0.02, "r42": 0.21, "r23": 0.21, "r13": -0.06, "r51": -0.06}, "ions_parts_pm_per_V": {"r33": 0.3, "r42": 0.03, "r23": 0.01, "r13": 0.02, "r51": 0.04}, "refractive_indices_for_light_polarised": {"along a": 4.051, "along b": 4.014, "along c": 4.059}}, "structure": {"cell": {"a": 5.808, "b": 5.818, "c": 5.8}, "sites": [["Rh", "4a", 0.0001, 0.2469, 0], ["As", "4a", 0.1145, 0.6339, 0.1146], ["S", "4a", 0.1133, 0.1366, 0.3875]], "relaxed_in": "r²SCAN", "starting_structure": "a calculated one from the Open Quantum Materials Database"}, "ground_state": {"method": "r²SCAN", "program": "dft", "energy_above_hull_meV_per_atom": 0, "magnetic_order": "none"}, "notes_on_the_results": {"notes": ["The electrons' response keeps r²SCAN's own gap, which is about 1.6 eV on its k-mesh, though a mesh can miss the band edges. The cell is clamped, as above its acoustic resonances, so the part that a piezoelectric strain adds is left out.", "The product n³r is largest for about the same light and field as r.", "The ratio of n³r to the clamped permittivity along the field is largest for about the same light and field as r."]}, "run_times": {"this_property": ["r²SCAN DFPT Raman tensors and χ⁽²⁾ with their ground state (12 atoms, 4×4×4 k-mesh, 7×7×7 k-mesh for the density and further k-points of its own for the field's response): 3.2 min on 16 vCPUs (AMD EPYC).", "r²SCAN DFPT Γ-point phonons, permittivity and Born charges with their ground state (12 atoms, 96 k-points, further k-points of its own for the field's response): 69 s on 16 vCPUs (AMD EPYC).", "Together these used 69 vCPU-minutes."]}}